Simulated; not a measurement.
{"formula": "ZnSnN2", "space_group": "Pna2_1", "property": "band gap", "method": {"name": "HSE06, without phonons or spin–orbit coupling, but for the values that name the coupling", "program": "dft", "known_error": "In our tests on 150 semiconductors to which it gave 1 to 4 eV, HSE06 missed the measured gap by 0.3 eV on average, and was up to about 1 eV too narrow in ionic ones."}, "notes": ["The change that spin–orbit coupling makes to the gap is from HSE06 made self-consistent with it."], "values": {"band_gap_eV": 1.34, "gap_type": "direct", "valence_top_at": "Γ", "conduction_bottom_at": "Γ", "least_direct_gap_eV": 1.34, "band_gap_with_spin_orbit_eV": 1.34, "least_direct_gap_with_spin_orbit_eV": 1.34}, "structure": {"cell": {"a": 5.847, "b": 6.733, "c": 5.474}, "sites": [["Zn", "4a", 0.0827, 0.125, 0], ["Sn", "4a", 0.088, 0.6249, 0.0004], ["N", "4a", 0.08, 0.1243, 0.3749], ["N", "4a", 0.0825, 0.6256, 0.3795]], "relaxed_in": "r²SCAN", "starting_structure": "a calculated one from the Materials Project"}, "ground_state": {"method": "r²SCAN", "program": "dft", "energy_above_hull_meV_per_atom": 0, "band_gap_eV": 0.53, "band_gap_with_spin_orbit_eV": 0.53, "magnetic_order": "none"}, "run_times": {"this_property": ["HSE06 single point with band energies (16 atoms, 90 k-points, bands at 3 k-points): 32 s on 16 vCPUs (AMD EPYC).", "HSE06 single point (16 atoms, 3×3×3 k-mesh): 19 s on 16 vCPUs (Intel Xeon).", "HSE06+SOC single point (16 atoms, 3×3×3 k-mesh): 61 s on 16 vCPUs (AMD EPYC).", "Together these used 30 vCPU-minutes."]}}